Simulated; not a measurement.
{"material": "amorphous SiO₂/largely crystalline HfO₂ with an oxide layer of 75% Mg and 25% Ba", "family": "dipole layers between amorphous silica and largely crystalline hafnia", "design": {"dopant": "Mg", "codopant": "Ba", "share": 25}, "added_cations_1e14_per_cm2": {"Ba": 1.81, "Mg": 5.44}, "method": "Learned potentials made this structure. NEP89 quenched the two films, and PET-MAD relaxed them, and then, with every mass set to 25 u, melted the middle of the stack at 5000 K, held it at 3200 K for 4.5 ps, cooled it to 1400 K in 9 ps and then to 100 K, and relaxed it. r²SCAN at 500 eV (PAW, Γ point, dipole correction) then relaxed it for up to 12 steps, towards 0.12 eV/Å. Atoms tagged 0 stayed where the potentials put them, and those tagged 2 moved as one body. The undoped stacks' and crystalline oxides' values were calculated beforehand in the DFT code, with the same PAW files. A threshold shift is the vacuum step of a blank, which is the same stack with a layer of HfO₂, less this stack's.", "check_against_measurements": "This method missed its check: for six elements, differences between mean shifts were 0.32 V off, where 0.25 was allowed and predicting no change gives 0.44. That supports a large change's direction, and not its size. The other quantities are unchecked. No measured shift was compared for Ba.", "limits": "There is no silicon channel, gate metal or fixed charge, and the layer was put at the interface by hand. The potentials have no explicit long-range electrostatics. PET-MAD's energies favour large dipoles more than r²SCAN's do, so it probably exaggerates differences between layers. The slab's free faces can set its gap. The melt's height is fixed by an assumed volume for each oxide, which the added thickness mostly repeats.", "note": "This is one small glass. Its step scatters from glass to glass by 0.6 to 1.2 V, depending on the layer, so only the mean of many is a prediction. A state's shares are as the DFT code divides it among the atoms, and another division would give other shares.", "zero_of_the_shifts": "The blank only adds HfO₂ to HfO₂, which should shift nothing, yet its vacuum step lies 0.26 ± 0.05 V from that of the stack with no layer, for an unknown cause. So the zero of these shifts is unsure by about that much, and those from the blank were mostly more negative than the measured ones.", "threshold_shift_of_all_cells_V": {"mean": -0.705, "standard_error": 0.079, "cells": 128, "mean_from_the_stack_with_no_layer": -0.441}, "r2SCAN": {"vacuum_step_hafnia_less_silica_eV": -1.521, "slab_gap_eV": 3.505, "highest_filled_state_shares": {"O": 0.94, "Si": 0.01, "Hf": 0.0, "Mg": 0.04, "Ba": 0.02}, "lowest_empty_state_shares": {"O": 0.39, "Si": 0.0, "Hf": 0.61, "Mg": 0.0, "Ba": 0.0}, "threshold_shift_V": 0.725, "largest_force_left_eV_per_angstrom": 0.246, "dopants": {"Ba": {"effective_coordination_number": 5.14, "oxygen_bond_angstrom": 2.737, "share_of_its_oxygens_on_Si": 0.5, "share_of_its_oxygens_on_Hf": 0.4}, "Mg": {"effective_coordination_number": 4.17, "oxygen_bond_angstrom": 2.03, "share_of_its_oxygens_on_Si": 0.59, "share_of_its_oxygens_on_Hf": 0.47}}, "Si_O_Si_bridges": 43, "oxygens_on_one_Si": 10, "O_O_bonds": 0}, "structure_from_the_learned_potentials": {"cell_angstrom": [10.5, 10.5, 28.0], "elements": "O Si O O Si O O O Si O O O Si Si O O Si O O Si Si Si O O O O O O O Si Si O O Si O Si Si O Si O O O O O O O Si O O Si O Si O Si O Si O O O Si O O O Si O O Si Si O O O O O O Hf O O Hf O Hf O Hf O O Hf O O O O O O Hf O O Hf Hf O O Hf O Hf O O O O O O Hf Hf Hf O Hf O Hf Hf O Hf O O O O Hf O O O Hf Hf O O Hf O O O Hf O O Hf O O O Hf O O O O O O O Mg Mg Ba Mg Mg Ba O Mg O Mg O O", "tags": "1110100111100111100000000110110111001101000010001111101001101001000010112221222212112121221121211111221121111122211211221122122112221211122212211111111111111111", "positions_angstrom": [[2.08, 6.779, 12.859], [2.835, 0.191, 14.155], [5.991, 6.171, 9.033], [5.727, 4.44, 7.252], [4.94, 8.696, 11.371], [9.86, 3.636, 5.852], [4.069, 10.345, 7.59], [8.237, 7.879, 10.727], [10.06, 5.495, 14.109], [6.991, 3.932, 9.707], [5.304, 7.809, 12.642], [3.89, 1.062, 5.248], [5.192, 7.603, 6.036], [6.096, 0.922, 10.768], [0.887, 4.423, 9.526], [3.21, 5.773, 9.087], [1.57, 5.836, 9.161], [2.062, 2.992, 5.601], [9.553, 6.292, 6.01], [6.739, 4.906, 8.409], [4.602, 10.347, 6.045], [10.162, 10.208, 6.478], [0.714, 2.523, 7.788], [4.682, 3.587, 5.164], [3.867, 2.398, 7.506], [8.521, 9.409, 13.129], [2.546, 1.096, 12.747], [0.279, 1.008, 5.68], [8.824, 2.203, 8.888], [8.588, 8.745, 9.34], [3.622, 2.554, 5.887], [1.135, 6.835, 10.347], [4.916, 1.489, 11.785], [9.112, 8.954, 11.713], [6.201, 0.14, 6.213], [4.479, 6.776, 8.88], [0.794, 7.009, 11.921], [0.543, 1.854, 10.23], [4.22, 1.172, 8.532], [3.212, 1.116, 9.852], [7.399, 4.626, 5.276], [4.439, 8.884, 5.338], [8.222, 4.952, 7.723], [5.248, 6.187, 5.241], [5.69, 1.29, 9.223], [1.017, 6.368, 7.717], [5.783, 4.693, 5.659], [9.318, 7.638, 8.346], [0.141, 8.48, 12.039], [0.514, 3.43, 10.769], [3.611, 9.639, 11.544], [3.446, 0.737, 11.446], [1.723, 9.639, 14.446], [8.778, 4.847, 6.176], [6.134, 9.823, 10.988], [7.301, 9.563, 6.715], [8.658, 9.953, 5.937], [1.447, 3.665, 11.988], [10.142, 6.012, 12.536], [10.303, 7.266, 7.101], [7.433, 1.776, 11.14], [10.142, 0.188, 8.032], [4.367, 7.405, 7.406], [8.159, 2.909, 10.171], [7.586, 9.566, 8.318], [0.325, 8.695, 6.447], [10.347, 1.604, 8.799], [0.586, 2.57, 6.172], [9.351, 3.543, 11.091], [6.732, 8.081, 6.313], [9.262, 9.918, 10.339], [4.517, 7.889, 10.028], [8.682, 9.608, 20.822], [5.183, 6.885, 21.021], [1.683, 8.359, 22.407], [6.88, 0.316, 19.12], [3.424, 1.963, 22.831], [10.429, 0.523, 21.301], [5.176, 4.356, 20.824], [10.429, 5.772, 21.308], [8.654, 5.757, 17.192], [5.185, 8.358, 22.411], [3.46, 5.222, 19.041], [10.233, 6.946, 15.034], [6.93, 0.521, 21.308], [1.65, 8.055, 16.975], [6.928, 1.961, 22.836], [6.933, 5.58, 19.217], [10.433, 9.654, 22.774], [1.68, 6.884, 21.019], [6.846, 7.51, 15.17], [8.671, 4.474, 18.723], [1.679, 1.635, 21.015], [10.355, 8.273, 18.825], [8.677, 3.108, 22.412], [1.644, 9.286, 18.706], [5.146, 0.182, 17.107], [3.393, 8.192, 18.86], [6.678, 1.557, 17.154], [0.901, 4.666, 14.497], [1.677, 3.107, 22.408], [6.936, 9.654, 22.784], [2.995, 1.464, 15.284], [5.337, 5.585, 17.071], [3.432, 7.215, 22.831], [5.153, 8.108, 17.123], [2.05, 2.818, 17.466], [5.347, 4.365, 18.639], [0.045, 1.529, 17.362], [3.46, 6.879, 17.165], [10.429, 1.96, 22.832], [3.43, 5.772, 21.306], [8.682, 6.885, 21.02], [3.391, 1.26, 17.331], [1.555, 4.354, 18.661], [8.679, 1.638, 21.018], [10.409, 6.958, 17.257], [7.216, 3.221, 18.186], [3.435, 9.657, 22.782], [10.434, 7.212, 22.835], [10.226, 3.17, 18.501], [8.662, 9.594, 18.617], [5.188, 9.605, 20.826], [5.18, 1.634, 21.022], [3.831, 3.829, 14.087], [8.684, 8.358, 22.408], [6.93, 5.77, 21.309], [6.483, 2.073, 15.275], [10.447, 5.633, 19.146], [3.43, 0.521, 21.305], [6.92, 4.403, 22.785], [1.686, 9.606, 20.821], [3.445, 0.271, 19.153], [5.177, 3.109, 22.41], [7.027, 8.31, 18.77], [10.385, 0.284, 19.179], [5.199, 9.373, 18.708], [8.671, 4.357, 20.827], [6.934, 7.211, 22.836], [1.677, 4.356, 20.825], [6.943, 7.067, 17.126], [10.422, 4.403, 22.781], [3.426, 4.406, 22.782], [4.808, 2.64, 17.802], [4.413, 10.293, 14.182], [8.623, 0.703, 17.176], [3.612, 7.18, 15.242], [8.78, 8.388, 16.841], [8.646, 8.292, 14.761], [4.739, 2.038, 14.218], [5.996, 5.404, 13.814], [5.06, 8.458, 14.539], [2.407, 4.821, 13.166], [8.911, 2.122, 13.772], [8.652, 4.744, 14.263], [1.856, 3.145, 15.242], [1.613, 5.599, 17.146], [1.817, 7.752, 14.61], [1.611, 0.208, 17.286], [0.137, 2.123, 15.547]]}, "structure_after_r2SCAN": {"cell_angstrom": [10.5, 10.5, 28.0], "elements": "O Si O O Si O O O Si O O O Si Si O O Si O O Si Si Si O O O O O O O Si Si O O Si O Si Si O Si O O O O O O O Si O O Si O Si O Si O Si O O O Si O O O Si O O Si Si O O O O O O Hf O O Hf O Hf O Hf O O Hf O O O O O O Hf O O Hf Hf O O Hf O Hf O O O O O O Hf Hf Hf O Hf O Hf Hf O Hf O O O O Hf O O O Hf Hf O O Hf O O O Hf O O Hf O O O Hf O O O O O O O Mg Mg Ba Mg Mg Ba O Mg O Mg O O", "tags": "1110100111100111100000000110110111001101000010001111101001101001000010112221222212112121221121211111221121111122211211221122122112221211122212211111111111111111", "positions_angstrom": [[2.07, 7.044, 12.648], [2.818, 0.318, 14.029], [5.983, 6.159, 9.054], [5.727, 4.44, 7.252], [4.883, 8.734, 11.318], [9.86, 3.636, 5.852], [4.069, 10.345, 7.59], [8.242, 7.977, 10.716], [10.073, 5.655, 13.95], [6.967, 3.909, 9.683], [5.21, 7.841, 12.578], [3.89, 1.062, 5.248], [5.192, 7.603, 6.036], [6.081, 0.927, 10.734], [0.916, 4.502, 9.645], [3.202, 5.791, 9.123], [1.565, 5.9, 9.167], [2.062, 2.992, 5.601], [9.553, 6.292, 6.01], [6.739, 4.906, 8.409], [4.602, 10.347, 6.045], [10.162, 10.208, 6.478], [0.714, 2.523, 7.788], [4.682, 3.587, 5.164], [3.867, 2.398, 7.506], [8.447, 9.692, 13.0], [2.481, 1.208, 12.606], [0.279, 1.008, 5.68], [8.825, 2.209, 8.862], [8.608, 8.777, 9.311], [3.622, 2.554, 5.887], [1.087, 7.026, 10.208], [4.884, 1.53, 11.706], [9.068, 9.131, 11.641], [6.201, 0.14, 6.213], [4.479, 6.776, 8.88], [0.741, 7.206, 11.775], [0.532, 1.905, 10.236], [4.22, 1.172, 8.532], [3.168, 1.185, 9.787], [7.399, 4.626, 5.276], [4.439, 8.884, 5.338], [8.222, 4.952, 7.723], [5.248, 6.187, 5.241], [5.693, 1.284, 9.193], [1.017, 6.368, 7.717], [5.783, 4.693, 5.659], [9.318, 7.638, 8.346], [0.08, 8.655, 11.998], [0.47, 3.461, 10.814], [3.56, 9.698, 11.446], [3.406, 0.789, 11.353], [1.677, 9.808, 14.313], [8.778, 4.847, 6.176], [6.104, 9.841, 10.976], [7.301, 9.563, 6.715], [8.658, 9.953, 5.937], [1.342, 3.677, 12.104], [10.147, 6.139, 12.35], [10.303, 7.266, 7.101], [7.42, 1.775, 11.104], [10.142, 0.188, 8.032], [4.367, 7.405, 7.406], [8.146, 2.907, 10.136], [7.586, 9.566, 8.318], [0.325, 8.695, 6.447], [10.347, 1.604, 8.799], [0.586, 2.57, 6.172], [9.305, 3.57, 11.074], [6.732, 8.081, 6.313], [9.248, 10.023, 10.249], [4.501, 7.934, 9.97], [8.543, 10.083, 20.497], [5.044, 7.36, 20.696], [1.545, 8.834, 22.082], [6.766, 0.79, 18.806], [3.286, 2.438, 22.506], [10.291, 0.998, 20.976], [5.037, 4.83, 20.499], [10.291, 6.246, 20.982], [8.515, 6.164, 16.903], [5.046, 8.833, 22.086], [3.329, 5.656, 18.703], [10.144, 7.17, 14.809], [6.792, 0.996, 20.983], [1.537, 8.402, 16.747], [6.79, 2.436, 22.511], [6.778, 6.051, 18.885], [10.294, 10.129, 22.449], [1.542, 7.359, 20.694], [6.77, 7.742, 14.974], [8.522, 4.887, 18.412], [1.541, 2.11, 20.69], [10.222, 8.724, 18.562], [8.538, 3.582, 22.087], [1.526, 9.702, 18.407], [5.044, 0.572, 16.819], [3.274, 8.608, 18.617], [6.55, 1.96, 16.906], [0.979, 4.952, 14.321], [1.538, 3.582, 22.083], [6.797, 10.129, 22.459], [2.967, 1.704, 14.999], [5.26, 5.924, 16.762], [3.294, 7.69, 22.506], [5.001, 8.462, 16.851], [1.903, 3.061, 17.485], [5.217, 4.75, 18.328], [0.005, 1.938, 16.984], [3.297, 7.214, 16.977], [10.29, 2.435, 22.507], [3.292, 6.247, 20.981], [8.543, 7.36, 20.695], [3.269, 1.663, 17.034], [1.379, 4.741, 18.363], [8.541, 2.113, 20.693], [10.278, 7.347, 17.03], [7.05, 3.639, 17.936], [3.296, 10.132, 22.457], [10.295, 7.687, 22.51], [10.034, 3.65, 18.003], [8.557, 10.055, 18.284], [5.049, 10.08, 20.501], [5.042, 2.109, 20.697], [3.835, 3.967, 13.629], [8.545, 8.833, 22.083], [6.791, 6.245, 20.984], [6.375, 2.425, 14.987], [10.282, 6.07, 18.856], [3.291, 0.996, 20.98], [6.782, 4.878, 22.46], [1.548, 10.081, 20.496], [3.323, 0.685, 18.845], [5.038, 3.584, 22.085], [6.905, 8.79, 18.484], [10.266, 0.761, 18.839], [5.058, 9.785, 18.402], [8.532, 4.832, 20.502], [6.796, 7.686, 22.511], [1.538, 4.831, 20.5], [6.81, 7.435, 16.942], [10.284, 4.878, 22.456], [3.287, 4.881, 22.457], [4.686, 3.057, 17.442], [4.379, 10.418, 14.019], [8.511, 1.149, 16.828], [3.477, 7.326, 15.045], [8.682, 8.783, 16.574], [8.543, 8.507, 14.565], [4.706, 2.217, 13.889], [5.997, 5.467, 13.851], [4.958, 8.57, 14.417], [2.472, 5.172, 12.974], [8.649, 2.183, 13.685], [8.704, 4.848, 14.13], [1.705, 3.068, 14.104], [1.451, 5.972, 16.879], [1.701, 7.919, 14.424], [1.514, 0.546, 16.946], [0.174, 2.28, 15.104]]}, "run_times": ["melt and quench of 2 cells with the learned potential PET-MAD, 64 runs (160 atoms): 1,922 to 4,741 s each on 4 vCPUs (AMD EPYC, Intel Xeon).", "r²SCAN relaxation, 128 runs (160 atoms): 96 to 1,049 s each on 16 vCPUs (AMD EPYC, Intel Xeon).", "HSE06 single point, 4 runs (160 atoms): 416 to 700 s each on 16 vCPUs (AMD EPYC, Intel Xeon)."]}